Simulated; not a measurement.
{"series": "Wet etching by HF, with 1 further water molecule: Si(GeH₃)–GeH₃, with H or OH on the centre", "what_changes": "the number of OH groups on the centre", "about": "These values are gathered from the members' own records, and the series may have further members that aren't given here. A pair of members is compared in the methods that have both. The methods disagree on it if two put it in opposite orders, each by more than any stated margin, and it's otherwise too close to tell if one is within that margin. Signs are counted likewise. A percentage is null where the mean size is within the margin. Agreement between methods doesn't show that they're right.", "quantities": [{"quantity": "the free-energy barrier at 25 °C, in kJ/mol, as the largest rise from the separate reactants, their complex or an intermediate", "methods_and_checks": ["Each cluster is a free molecule, whose name gives the bond that breaks after a dash, or as atoms 1 and 2 of its SMILES, and one step's rate isn't a film's etch rate. The functionals' values are def2-TZVPD single points by PySCF 2.15.1, in SMD water unless another continuum is named, on B3LYP-D4's structures, which a learned potential proposed, and with B3LYP-D4's vibrations. Any CCSD(T) is Psi4 1.11's DLPNO, with MP2's correction to the basis limit and ωB97M-V's solvation. The separate reactants are the cluster alone, and the etchant with its waters, each at 1 mol/L but for water, which is pure. Every method's barrier is along the path whose top is the lowest found by ωB97M-V, though it may start from a minimum beside that path, and every method's highest free energy is on that same path, which needn't be the lowest by the other methods. These calculations missed their check against measurements. ωB97M-V's barriers are 13 kJ/mol (17%) off on average for molecules in water, and order 49 of 53 clearly different pairs rightly, but its differences are about as far off as the measured ones are large. Against films' etch rates it's 27 kJ/mol (30%) off for Si, Ge and their compounds, and 44 (54%) too low for metals' oxides. It orders only 24 of 35 clear pairs of films rightly, and wrongly makes nitride faster than silica in dilute HF, and Ge slower than Si in H₂O₂."], "members": [{"member": "SiH₂(GeH₃)–GeH₃", "note": "Associative. Its record lists a doubt.", "ωB97M-V": 133.9, "PBE0-D3(BJ)": 139.1, "r²SCAN-D4": 133.3, "LC-ωPBE-D3(BJ)": 153.2, "CCSD(T)": 145.7, "ωB97M-V in C-PCM": 161.7}, {"member": "Si(GeH₃)(OH)₂–GeH₃", "note": "Associative.", "ωB97M-V": 78.7, "PBE0-D3(BJ)": 83.1, "r²SCAN-D4": 72.4, "LC-ωPBE-D3(BJ)": 93.8, "ωB97M-V in C-PCM": 85.1}], "agreement": {"margin": 4.0, "all methods": {"on_each_member's_sign": {"agree": 2, "disagree": 0}, "on_each_pair's_order": {"agree": 1, "disagree": 0}}, "PBE0-D3(BJ) against ωB97M-V": {"on_each_member's_sign": {"agree": 2, "disagree": 0}, "on_each_pair's_order": {"agree": 1, "disagree": 0}, "mean_difference": 4.8, "mean_absolute_difference_as_percent_of_the_mean_size": 4.5, "mean_absolute_difference_in_changes_between_members_as_percent_of_their_mean_size": 1.4}, "r²SCAN-D4 against ωB97M-V": {"on_each_member's_sign": {"agree": 2, "disagree": 0}, "on_each_pair's_order": {"agree": 1, "disagree": 0}, "mean_difference": -3.45, "mean_absolute_difference_as_percent_of_the_mean_size": 3.2, "mean_absolute_difference_in_changes_between_members_as_percent_of_their_mean_size": 10.3}, "LC-ωPBE-D3(BJ) against ωB97M-V": {"on_each_member's_sign": {"agree": 2, "disagree": 0}, "on_each_pair's_order": {"agree": 1, "disagree": 0}, "mean_difference": 17.2, "mean_absolute_difference_as_percent_of_the_mean_size": 16.2, "mean_absolute_difference_in_changes_between_members_as_percent_of_their_mean_size": 7.6}, "ωB97M-V in C-PCM against ωB97M-V": {"on_each_member's_sign": {"agree": 2, "disagree": 0}, "on_each_pair's_order": {"agree": 1, "disagree": 0}, "mean_difference": 17.1, "mean_absolute_difference_as_percent_of_the_mean_size": 16.1, "mean_absolute_difference_in_changes_between_members_as_percent_of_their_mean_size": 38.8}}}, {"quantity": "the path's highest free energy above the separate reactants at 25 °C, in kJ/mol", "methods_and_checks": ["Each cluster is a free molecule, whose name gives the bond that breaks after a dash, or as atoms 1 and 2 of its SMILES, and one step's rate isn't a film's etch rate. The functionals' values are def2-TZVPD single points by PySCF 2.15.1, in SMD water unless another continuum is named, on B3LYP-D4's structures, which a learned potential proposed, and with B3LYP-D4's vibrations. Any CCSD(T) is Psi4 1.11's DLPNO, with MP2's correction to the basis limit and ωB97M-V's solvation. The separate reactants are the cluster alone, and the etchant with its waters, each at 1 mol/L but for water, which is pure. Every method's barrier is along the path whose top is the lowest found by ωB97M-V, though it may start from a minimum beside that path, and every method's highest free energy is on that same path, which needn't be the lowest by the other methods. These calculations missed their check against measurements. ωB97M-V's barriers are 13 kJ/mol (17%) off on average for molecules in water, and order 49 of 53 clearly different pairs rightly, but its differences are about as far off as the measured ones are large. Against films' etch rates it's 27 kJ/mol (30%) off for Si, Ge and their compounds, and 44 (54%) too low for metals' oxides. It orders only 24 of 35 clear pairs of films rightly, and wrongly makes nitride faster than silica in dilute HF, and Ge slower than Si in H₂O₂."], "members": [{"member": "SiH₂(GeH₃)–GeH₃", "ωB97M-V": 133.9, "PBE0-D3(BJ)": 139.1, "r²SCAN-D4": 133.3, "LC-ωPBE-D3(BJ)": 153.2, "CCSD(T)": 145.7, "ωB97M-V in C-PCM": 161.7}, {"member": "Si(GeH₃)(OH)₂–GeH₃", "ωB97M-V": 78.7, "PBE0-D3(BJ)": 83.1, "r²SCAN-D4": 72.4, "LC-ωPBE-D3(BJ)": 93.8, "ωB97M-V in C-PCM": 85.1}], "agreement": {"margin": 4.0, "all methods": {"on_each_member's_sign": {"agree": 2, "disagree": 0}, "on_each_pair's_order": {"agree": 1, "disagree": 0}}, "PBE0-D3(BJ) against ωB97M-V": {"on_each_member's_sign": {"agree": 2, "disagree": 0}, "on_each_pair's_order": {"agree": 1, "disagree": 0}, "mean_difference": 4.8, "mean_absolute_difference_as_percent_of_the_mean_size": 4.5, "mean_absolute_difference_in_changes_between_members_as_percent_of_their_mean_size": 1.4}, "r²SCAN-D4 against ωB97M-V": {"on_each_member's_sign": {"agree": 2, "disagree": 0}, "on_each_pair's_order": {"agree": 1, "disagree": 0}, "mean_difference": -3.45, "mean_absolute_difference_as_percent_of_the_mean_size": 3.2, "mean_absolute_difference_in_changes_between_members_as_percent_of_their_mean_size": 10.3}, "LC-ωPBE-D3(BJ) against ωB97M-V": {"on_each_member's_sign": {"agree": 2, "disagree": 0}, "on_each_pair's_order": {"agree": 1, "disagree": 0}, "mean_difference": 17.2, "mean_absolute_difference_as_percent_of_the_mean_size": 16.2, "mean_absolute_difference_in_changes_between_members_as_percent_of_their_mean_size": 7.6}, "ωB97M-V in C-PCM against ωB97M-V": {"on_each_member's_sign": {"agree": 2, "disagree": 0}, "on_each_pair's_order": {"agree": 1, "disagree": 0}, "mean_difference": 17.1, "mean_absolute_difference_as_percent_of_the_mean_size": 16.1, "mean_absolute_difference_in_changes_between_members_as_percent_of_their_mean_size": 38.8}}}, {"quantity": "the free energy of the whole reaction with the neutral reagent, between separate molecules with no explicit water at 25 °C, in kJ/mol", "methods_and_checks": ["Each cluster is a free molecule, whose name gives the bond that breaks after a dash, or as atoms 1 and 2 of its SMILES, and one step's rate isn't a film's etch rate. The functionals' values are def2-TZVPD single points by PySCF 2.15.1, in SMD water unless another continuum is named, on B3LYP-D4's structures, which a learned potential proposed, and with B3LYP-D4's vibrations. Any CCSD(T) is Psi4 1.11's DLPNO, with MP2's correction to the basis limit and ωB97M-V's solvation. The separate reactants are the cluster alone, and the etchant with its waters, each at 1 mol/L but for water, which is pure.", "Against eight measured equilibria, ωB97M-V's net reactions are 28 kJ/mol (109%) too favourable for the four in which HF replaces a borate's OH, and 6 (47%) off on average for the rest.", "Against the NBS tables (Wagman et al., J. Phys. Chem. Ref. Data 11, Suppl. 2, 1982), ωB97M-V in SMD hydrates a lone HF 14 kJ/mol (43%) too weakly, and a water 4 kJ/mol (16%) too strongly, which by itself makes the side with HF too high."], "members": [{"member": "SiH₂(GeH₃)–GeH₃", "ωB97M-V": -91.7, "PBE0-D3(BJ)": -72.5, "r²SCAN-D4": -87.4, "LC-ωPBE-D3(BJ)": -81.4, "CCSD(T)": -86.2, "ωB97M-V in C-PCM": -91.9}, {"member": "Si(GeH₃)(OH)₂–GeH₃", "ωB97M-V": -146.1, "PBE0-D3(BJ)": -128.3, "r²SCAN-D4": -145.7, "LC-ωPBE-D3(BJ)": -135.7, "CCSD(T)": -141.7, "ωB97M-V in C-PCM": -146.4}], "agreement": {"margin": 4.0, "all methods": {"on_each_member's_sign": {"agree": 2, "disagree": 0}, "on_each_pair's_order": {"agree": 1, "disagree": 0}}, "PBE0-D3(BJ) against ωB97M-V": {"on_each_member's_sign": {"agree": 2, "disagree": 0}, "on_each_pair's_order": {"agree": 1, "disagree": 0}, "mean_difference": 18.5, "mean_absolute_difference_as_percent_of_the_mean_size": 15.6, "mean_absolute_difference_in_changes_between_members_as_percent_of_their_mean_size": 2.6}, "r²SCAN-D4 against ωB97M-V": {"on_each_member's_sign": {"agree": 2, "disagree": 0}, "on_each_pair's_order": {"agree": 1, "disagree": 0}, "mean_difference": 2.35, "mean_absolute_difference_as_percent_of_the_mean_size": 2.0, "mean_absolute_difference_in_changes_between_members_as_percent_of_their_mean_size": 7.2}, "LC-ωPBE-D3(BJ) against ωB97M-V": {"on_each_member's_sign": {"agree": 2, "disagree": 0}, "on_each_pair's_order": {"agree": 1, "disagree": 0}, "mean_difference": 10.4, "mean_absolute_difference_as_percent_of_the_mean_size": 8.7, "mean_absolute_difference_in_changes_between_members_as_percent_of_their_mean_size": 0.2}, "CCSD(T) against ωB97M-V": {"on_each_member's_sign": {"agree": 2, "disagree": 0}, "on_each_pair's_order": {"agree": 1, "disagree": 0}, "mean_difference": 4.95, "mean_absolute_difference_as_percent_of_the_mean_size": 4.2, "mean_absolute_difference_in_changes_between_members_as_percent_of_their_mean_size": 2.0}, "ωB97M-V in C-PCM against ωB97M-V": {"on_each_member's_sign": {"agree": 2, "disagree": 0}, "on_each_pair's_order": {"agree": 1, "disagree": 0}, "mean_difference": -0.25, "mean_absolute_difference_as_percent_of_the_mean_size": 0.2, "mean_absolute_difference_in_changes_between_members_as_percent_of_their_mean_size": 0.2}}}]}